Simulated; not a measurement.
{"material": "amorphous SiO₂/largely crystalline HfO₂ with an oxide layer of 50% Ta and 50% Y, at 3.6×10¹⁴ cations/cm²", "family": "thinner and thicker dipole layers between amorphous silica and largely crystalline hafnia", "design": {"dopant": "Y", "codopant": "Ta", "share": 50, "cations": 4}, "added_cations_1e14_per_cm2": {"Ta": 1.81, "Y": 1.81}, "method": "Learned potentials made this structure. NEP89 quenched the two films, and PET-MAD relaxed them, and then, with every mass set to 25 u, melted the middle of the stack at 5000 K, held it at 3200 K for 4.5 ps, cooled it to 1400 K in 9 ps and then to 100 K, and relaxed it. r²SCAN at 500 eV (PAW, Γ point, dipole correction) then relaxed it for up to 12 steps, towards 0.12 eV/Å. Atoms tagged 0 stayed where the potentials put them, and those tagged 2 moved as one body. The undoped stacks' and crystalline oxides' values were calculated beforehand in the DFT code, with the same PAW files. A threshold shift is the vacuum step of a blank, which is the same stack with a layer of HfO₂, less this stack's. The blank's layer has as many cations as this one. What HSE06 adds to the blank is taken from a blank with eight. No cell was tested for whether bonds still join the silica to the hafnia.", "check_against_measurements": "At this dose the method failed its check. With La, Al and Y, mean shifts from the blank were 0.165 V off, where predicting no shift gives 0.166, though the three came out in the measured order. From the stack with no layer, which wasn't the check's zero, they were 0.05 V off. The measured values were interpolated or scaled from other doses, and the other elements and quantities are unchecked at this one. Measured with Ta alone, in other stacks: about +0.1 V from a cap of unknown dose (Sato et al., VLSI Symposium 2008). Measured with Y alone, in other stacks: −0.14 V for 0.1 nm of its oxide, and −0.22 V for 0.7 nm (Zheng et al., IEEE Transactions on Electron Devices, 2022).", "limits": "There is no silicon channel, gate metal or fixed charge, and the layer was put at the interface by hand. The potentials have no explicit long-range electrostatics. PET-MAD's energies favour large dipoles more than r²SCAN's do, so it probably exaggerates differences between layers. The slab's free faces can set its gap. The melt's height is fixed by an assumed volume for each oxide, which the added thickness mostly repeats.", "note": "This is one small glass. Its step scatters from glass to glass by 0.6 to 1.2 V, depending on the layer, so only the mean of many is a prediction. A state's shares are as the DFT code divides it among the atoms, and another division would give other shares.", "zero_of_the_shifts": "The blank only adds HfO₂ to HfO₂, which should shift nothing, yet its vacuum step lies 0.21 ± 0.05 V from that of the stack with no layer, for an unknown cause. So the zero of these shifts is unsure by about that much, and those from the blank were mostly more negative than the measured ones. This layer's mean shift is negative from the blank and positive from the stack with no layer, so the calculation doesn't show which way it moves a threshold.", "threshold_shift_of_all_cells_V": {"mean": -0.13, "standard_error": 0.082, "cells": 127, "mean_from_the_stack_with_no_layer": 0.084}, "r2SCAN": {"vacuum_step_hafnia_less_silica_eV": -0.89, "slab_gap_eV": 4.067, "highest_filled_state_shares": {"O": 0.95, "Si": 0.0, "Hf": 0.05, "Y": 0.0, "Ta": 0.0}, "lowest_empty_state_shares": {"O": 0.34, "Si": 0.0, "Hf": 0.19, "Y": 0.03, "Ta": 0.44}, "threshold_shift_V": -0.978, "largest_force_left_eV_per_angstrom": 0.084, "dopants": {"Ta": {"effective_coordination_number": 5.31, "oxygen_bond_angstrom": 1.971, "share_of_its_oxygens_on_Si": 0.25, "share_of_its_oxygens_on_Hf": 0.75}, "Y": {"effective_coordination_number": 5.27, "oxygen_bond_angstrom": 2.309, "share_of_its_oxygens_on_Si": 0.2, "share_of_its_oxygens_on_Hf": 0.8}}, "Si_O_Si_bridges": 45, "oxygens_on_one_Si": 6, "O_O_bonds": 0}, "structure_from_the_learned_potentials": {"cell_angstrom": [10.5, 10.5, 28.0], "elements": "O O O O Si O O Si Si Si O O Si O O O O Si Si O O O O O Si Si O Si O O O O O Si Si Si O Si Si Si Si O O O O O O Si O O O O O O O O O O Si Si Si O O Si O O Si O O O Si O O O Hf O O Hf O O O Hf O O Hf O Hf Hf O O O O Hf Hf Hf O O O Hf Hf O O O O O O O Hf Hf Hf Hf O O Hf Hf O O O O Hf O O Hf Hf O Hf O Hf O O O Hf O O O O O O Hf O O O O O O O O Y Ta Y O Ta O O O O", "tags": "010010111110011101101110100110101000000001110010011010100001000001101110212112121222212221121112211222222211111112221111121121121212121222221211111111111111", "positions_angstrom": [[6.782, 2.084, 7.405], [9.41, 8.302, 10.635], [2.41, 1.189, 8.202], [6.141, 0.869, 5.165], [1.033, 6.095, 11.928], [6.708, 7.78, 6.433], [5.2, 7.35, 12.124], [10.414, 2.052, 10.866], [10.144, 5.034, 9.663], [6.437, 8.33, 11.732], [2.792, 2.796, 12.144], [4.824, 8.987, 5.286], [7.979, 6.825, 6.851], [5.25, 2.065, 11.914], [4.498, 6.091, 9.968], [0.776, 5.988, 10.347], [10.348, 5.186, 8.087], [2.383, 0.458, 9.658], [8.405, 7.342, 9.764], [9.706, 1.882, 7.807], [1.303, 1.265, 10.53], [6.216, 4.141, 18.635], [8.722, 5.768, 10.079], [5.014, 4.557, 7.602], [5.253, 0.674, 11.02], [10.426, 5.354, 6.471], [1.465, 5.712, 6.019], [2.523, 2.349, 13.694], [2.073, 9.401, 9.281], [2.702, 5.34, 8.297], [10.266, 3.498, 10.115], [10.083, 3.88, 5.915], [10.198, 2.302, 12.434], [9.359, 0.531, 8.642], [7.016, 2.098, 5.792], [4.957, 0.007, 5.893], [5.346, 5.989, 5.343], [6.513, 0.741, 8.262], [1.21, 9.049, 7.925], [5.143, 7.518, 5.953], [9.977, 2.309, 6.261], [6.933, 7.817, 10.275], [10.01, 9.878, 12.833], [8.047, 3.483, 13.918], [9.336, 6.486, 5.976], [7.905, 10.429, 8.28], [3.749, 0.4, 10.525], [2.366, 6.455, 7.17], [0.948, 1.643, 5.926], [5.908, 9.879, 11.758], [6.13, 1.097, 9.755], [7.331, 5.355, 7.041], [0.143, 7.326, 12.694], [8.602, 1.874, 5.452], [4.056, 3.561, 9.897], [1.222, 7.476, 7.715], [6.362, 3.542, 5.392], [3.753, 7.246, 6.816], [2.174, 0.802, 6.606], [4.224, 6.175, 11.583], [5.979, 4.816, 6.322], [10.334, 9.829, 8.2], [5.356, 10.391, 7.491], [4.13, 4.898, 8.918], [1.809, 9.721, 6.578], [2.657, 6.416, 12.042], [4.194, 3.286, 11.51], [3.577, 0.885, 5.785], [9.332, 1.019, 10.187], [7.822, 8.268, 12.721], [9.492, 8.487, 12.253], [8.545, 7.534, 8.171], [7.665, 5.593, 21.008], [2.22, 9.474, 18.662], [2.414, 6.712, 21.305], [1.745, 2.722, 16.954], [5.819, 6.87, 19.177], [9.416, 1.46, 21.306], [4.19, 7.056, 17.166], [7.663, 8.119, 20.816], [7.711, 9.563, 17.249], [4.164, 4.128, 22.405], [4.155, 2.872, 20.822], [5.914, 8.084, 22.768], [2.413, 1.463, 21.306], [5.26, 4.487, 15.74], [5.916, 6.71, 21.3], [4.163, 9.377, 22.403], [2.416, 5.278, 22.835], [1.797, 8.689, 14.714], [9.935, 2.041, 15.2], [0.661, 8.118, 20.819], [7.472, 8.085, 18.595], [0.472, 10.193, 14.61], [3.607, 7.939, 15.459], [5.917, 5.276, 22.829], [0.662, 2.869, 20.824], [0.818, 7.232, 16.945], [5.649, 5.637, 17.366], [5.915, 1.461, 21.305], [9.415, 2.833, 22.777], [2.411, 8.085, 22.774], [5.914, 0.025, 22.832], [2.415, 0.027, 22.833], [4.163, 0.346, 21.013], [7.663, 2.868, 20.821], [6.019, 1.616, 19.161], [4.339, 2.893, 18.755], [6.026, 0.335, 17.273], [0.813, 7.978, 18.717], [4.027, 8.325, 18.726], [6.332, 0.293, 15.279], [10.031, 5.169, 15.058], [0.664, 9.374, 22.404], [7.665, 9.373, 22.402], [9.415, 0.023, 22.833], [3.702, 4.486, 17.771], [2.585, 6.052, 15.175], [3.924, 9.617, 16.8], [0.459, 6.925, 15.094], [9.072, 3.781, 17.698], [7.665, 0.344, 21.015], [2.572, 0.617, 17.431], [3.11, 4.166, 15.809], [9.413, 8.082, 22.771], [10.353, 2.227, 17.112], [9.636, 8.484, 15.038], [7.666, 4.127, 22.402], [2.737, 1.606, 19.154], [9.413, 5.276, 22.831], [5.728, 9.404, 18.768], [0.665, 4.125, 22.408], [2.414, 6.946, 19.238], [5.913, 2.836, 22.773], [9.36, 7.407, 19.089], [0.665, 0.342, 21.014], [0.666, 5.591, 21.015], [2.413, 2.836, 22.778], [9.416, 6.71, 21.302], [4.156, 8.121, 20.819], [3.921, 2.668, 14.517], [4.163, 5.595, 21.014], [7.137, 6.954, 16.91], [0.678, 0.267, 16.695], [0.371, 4.831, 12.623], [4.363, 1.693, 17.099], [9.225, 1.589, 18.974], [6.261, 2.586, 14.866], [9.906, 3.597, 13.916], [7.341, 8.673, 15.216], [1.958, 0.865, 13.938], [7.764, 2.852, 18.64], [4.664, 4.703, 12.174], [1.6, 3.467, 14.429], [5.324, 8.012, 14.7], [7.195, 2.082, 16.971]]}, "structure_after_r2SCAN": {"cell_angstrom": [10.5, 10.5, 28.0], "elements": "O O O O Si O O Si Si Si O O Si O O O O Si Si O O O O O Si Si O Si O O O O O Si Si Si O Si Si Si Si O O O O O O Si O O O O O O O O O O Si Si Si O O Si O O Si O O O Si O O O Hf O O Hf O O O Hf O O Hf O Hf Hf O O O O Hf Hf Hf O O O Hf Hf O O O O O O O Hf Hf Hf Hf O O Hf Hf O O O O Hf O O Hf Hf O Hf O Hf O O O Hf O O O O O O Hf O O O O O O O O Y Ta Y O Ta O O O O", "tags": "010010111110011101101110100110101000000001110010011010100001000001101110212112121222212221121112211222222211111112221111121121121212121222221211111111111111", "positions_angstrom": [[6.782, 2.084, 7.405], [9.471, 8.351, 10.594], [2.41, 1.189, 8.202], [6.141, 0.869, 5.165], [1.106, 6.139, 11.882], [6.708, 7.78, 6.433], [5.274, 7.348, 12.107], [10.445, 2.069, 10.861], [10.18, 5.05, 9.667], [6.498, 8.353, 11.742], [2.839, 2.829, 12.13], [4.824, 8.987, 5.286], [7.979, 6.825, 6.851], [5.282, 2.076, 11.893], [4.538, 6.103, 9.936], [0.834, 6.006, 10.306], [10.348, 5.186, 8.087], [2.398, 0.457, 9.658], [8.451, 7.37, 9.767], [9.706, 1.882, 7.807], [1.333, 1.278, 10.529], [6.381, 4.195, 18.56], [8.775, 5.802, 10.108], [5.014, 4.557, 7.602], [5.27, 0.679, 11.017], [10.426, 5.354, 6.471], [1.465, 5.712, 6.019], [2.617, 2.411, 13.691], [2.081, 9.403, 9.276], [2.702, 5.34, 8.297], [10.3, 3.513, 10.103], [10.083, 3.88, 5.915], [10.26, 2.343, 12.428], [9.359, 0.531, 8.642], [7.016, 2.098, 5.792], [4.957, 0.007, 5.893], [5.346, 5.989, 5.343], [6.513, 0.741, 8.262], [1.21, 9.049, 7.925], [5.143, 7.518, 5.953], [9.977, 2.309, 6.261], [6.988, 7.847, 10.284], [10.11, 9.927, 12.802], [8.144, 3.583, 13.878], [9.336, 6.486, 5.976], [7.905, 10.429, 8.28], [3.77, 0.396, 10.518], [2.366, 6.455, 7.17], [0.948, 1.643, 5.926], [5.935, 9.889, 11.752], [6.14, 1.106, 9.752], [7.331, 5.355, 7.041], [0.232, 7.384, 12.635], [8.602, 1.874, 5.452], [4.067, 3.565, 9.885], [1.222, 7.476, 7.715], [6.362, 3.542, 5.392], [3.753, 7.246, 6.816], [2.174, 0.802, 6.606], [4.291, 6.19, 11.553], [5.979, 4.816, 6.322], [10.334, 9.829, 8.2], [5.356, 10.391, 7.491], [4.13, 4.898, 8.918], [1.809, 9.721, 6.578], [2.728, 6.449, 11.998], [4.237, 3.304, 11.493], [3.577, 0.885, 5.785], [9.356, 1.036, 10.184], [7.913, 8.319, 12.696], [9.582, 8.545, 12.21], [8.545, 7.534, 8.171], [7.836, 5.644, 20.944], [2.395, 9.526, 18.578], [2.584, 6.763, 21.241], [1.909, 2.781, 16.909], [5.982, 6.915, 19.106], [9.586, 1.512, 21.242], [4.364, 7.133, 17.082], [7.834, 8.17, 20.752], [7.889, 9.624, 17.206], [4.334, 4.179, 22.341], [4.326, 2.923, 20.758], [6.085, 8.136, 22.704], [2.584, 1.514, 21.242], [5.402, 4.56, 15.676], [6.086, 6.762, 21.236], [4.334, 9.428, 22.339], [2.587, 5.329, 22.77], [1.94, 8.757, 14.667], [10.038, 2.138, 15.202], [0.831, 8.169, 20.754], [7.644, 8.132, 18.53], [0.593, 10.228, 14.588], [3.776, 8.036, 15.391], [6.088, 5.328, 22.764], [0.832, 2.92, 20.76], [0.96, 7.268, 16.899], [5.804, 5.702, 17.305], [6.086, 1.512, 21.24], [9.585, 2.884, 22.712], [2.582, 8.136, 22.71], [6.084, 0.076, 22.767], [2.586, 0.078, 22.768], [4.334, 0.397, 20.948], [7.834, 2.92, 20.756], [6.184, 1.673, 19.103], [4.51, 2.955, 18.696], [6.198, 0.39, 17.23], [0.985, 8.041, 18.662], [4.192, 8.376, 18.663], [6.5, 0.351, 15.245], [10.147, 5.236, 15.034], [0.834, 9.425, 22.339], [7.835, 9.424, 22.337], [9.586, 0.075, 22.769], [3.87, 4.554, 17.713], [2.734, 6.134, 15.118], [4.098, 9.69, 16.726], [0.625, 6.967, 15.052], [9.249, 3.851, 17.688], [7.835, 0.395, 20.95], [2.742, 0.683, 17.361], [3.253, 4.248, 15.765], [9.584, 8.133, 22.707], [10.519, 2.291, 17.095], [9.79, 8.535, 15.005], [7.836, 4.178, 22.337], [2.916, 1.649, 19.084], [9.584, 5.327, 22.766], [5.895, 9.451, 18.705], [0.835, 4.176, 22.343], [2.584, 7.01, 19.166], [6.084, 2.887, 22.708], [9.524, 7.462, 19.026], [0.835, 0.393, 20.949], [0.837, 5.642, 20.95], [2.584, 2.887, 22.714], [9.587, 6.761, 21.237], [4.326, 8.172, 20.754], [4.031, 2.738, 14.474], [4.334, 5.646, 20.949], [7.289, 7.022, 16.834], [0.828, 0.335, 16.654], [0.454, 4.884, 12.592], [4.541, 1.766, 17.04], [9.378, 1.626, 18.914], [6.385, 2.64, 14.841], [10.0, 3.666, 13.906], [7.505, 8.729, 15.174], [2.076, 0.924, 13.951], [7.925, 2.912, 18.591], [4.727, 4.72, 12.142], [1.703, 3.541, 14.412], [5.478, 8.122, 14.614], [7.356, 2.146, 16.919]]}, "run_times": ["melt and quench of 2 cells with the learned potential PET-MAD, 64 runs (156 atoms): 2,221 to 5,518 s each on 4 vCPUs (AMD EPYC, Intel Xeon).", "r²SCAN relaxation, 127 runs (156 atoms): 96 to 543 s each on 16 vCPUs (AMD EPYC, Intel Xeon).", "HSE06 single point, 4 runs (156 atoms): 345 to 803 s each on 16 vCPUs (AMD EPYC, Intel Xeon)."]}